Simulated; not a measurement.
{"material": "amorphous SiO₂/largely crystalline HfO₂ with an oxide layer of 75% Ag and 25% Mg", "family": "dipole layers between amorphous silica and largely crystalline hafnia", "design": {"dopant": "Mg", "codopant": "Ag", "share": 75}, "added_cations_1e14_per_cm2": {"Ag": 5.44, "Mg": 1.81}, "method": "Learned potentials made this structure. NEP89 quenched the two films, and PET-MAD relaxed them, and then, with every mass set to 25 u, melted the middle of the stack at 5000 K, held it at 3200 K for 4.5 ps, cooled it to 1400 K in 9 ps and then to 100 K, and relaxed it. r²SCAN at 500 eV (PAW, Γ point, dipole correction) then relaxed it for up to 12 steps, towards 0.12 eV/Å. Atoms tagged 0 stayed where the potentials put them, and those tagged 2 moved as one body. The undoped stacks' and crystalline oxides' values were calculated beforehand in the DFT code, with the same PAW files. A threshold shift is the vacuum step of a blank, which is the same stack with a layer of HfO₂, less this stack's.", "check_against_measurements": "This method missed its check: for six elements, differences between mean shifts were 0.32 V off, where 0.25 was allowed and predicting no change gives 0.44. That supports a large change's direction, and not its size. The other quantities are unchecked. No measured shift was compared for Ag.", "limits": "There is no silicon channel, gate metal or fixed charge, and the layer was put at the interface by hand. The potentials have no explicit long-range electrostatics. PET-MAD's energies favour large dipoles more than r²SCAN's do, so it probably exaggerates differences between layers. The slab's free faces can set its gap. The melt's height is fixed by an assumed volume for each oxide, which the added thickness mostly repeats.", "note": "This is one small glass. Its step scatters from glass to glass by 0.6 to 1.2 V, depending on the layer, so only the mean of many is a prediction. A state's shares are as the DFT code divides it among the atoms, and another division would give other shares.", "zero_of_the_shifts": "The blank only adds HfO₂ to HfO₂, which should shift nothing, yet its vacuum step lies 0.26 ± 0.05 V from that of the stack with no layer, for an unknown cause. So the zero of these shifts is unsure by about that much, and those from the blank were mostly more negative than the measured ones.", "threshold_shift_of_all_cells_V": {"mean": -0.831, "standard_error": 0.078, "cells": 123, "mean_from_the_stack_with_no_layer": -0.569}, "r2SCAN": {"vacuum_step_hafnia_less_silica_eV": -1.243, "slab_gap_eV": 2.692, "highest_filled_state_shares": {"O": 0.35, "Si": 0.01, "Hf": 0.02, "Ag": 0.62, "Mg": 0.0}, "lowest_empty_state_shares": {"O": 0.45, "Si": 0.02, "Hf": 0.07, "Ag": 0.45, "Mg": 0.01}, "threshold_shift_V": -0.257, "largest_force_left_eV_per_angstrom": 0.096, "dopants": {"Ag": {"effective_coordination_number": 2.94, "oxygen_bond_angstrom": 2.289, "share_of_its_oxygens_on_Si": 0.44, "share_of_its_oxygens_on_Hf": 0.62}, "Mg": {"effective_coordination_number": 4.3, "oxygen_bond_angstrom": 2.052, "share_of_its_oxygens_on_Si": 0.33, "share_of_its_oxygens_on_Hf": 0.67}}, "Si_O_Si_bridges": 44, "oxygens_on_one_Si": 8, "O_O_bonds": 0}, "structure_from_the_learned_potentials": {"cell_angstrom": [10.5, 10.5, 28.0], "elements": "O Si O O O O Si O O O Si O O O Si O O Si O Si O Si O O O Si O Si Si O Si Si O O O O Si O O O O O Si O O O O O Si Si Si Si O O O O O O O O Si O O Si Si Si O O Si O Si O O Hf O Hf Hf Hf Hf O Hf O Hf Hf O O Hf O Hf O Hf O Hf O O Hf O O O Hf O Hf O O O O O O O O O O Hf O O O O O O O O O O O Hf Hf Hf O Hf O O Hf O O O O Hf O Hf O Hf O O O O Ag Mg Ag Ag O O O Ag Ag Mg O Ag", "tags": "0101000010011010010001010111010000100011110111101101010110111110100100111122112212211212121122221111122122211221212221111222122111121211122221211111111111111", "positions_angstrom": [[2.121, 7.28, 5.042], [6.966, 8.115, 9.514], [10.264, 1.556, 7.777], [6.394, 2.372, 12.67], [2.691, 8.242, 7.531], [8.355, 8.876, 6.596], [4.831, 10.38, 5.926], [0.05, 10.174, 5.816], [6.66, 0.128, 11.359], [6.27, 8.581, 8.164], [0.687, 0.964, 6.553], [1.954, 6.541, 12.43], [1.09, 2.676, 9.978], [10.127, 7.461, 5.413], [1.163, 6.692, 11.0], [0.096, 8.623, 7.829], [5.405, 4.219, 6.192], [6.49, 5.318, 9.535], [1.073, 3.748, 7.382], [0.381, 2.865, 8.536], [3.674, 9.359, 5.347], [8.366, 3.105, 10.018], [3.021, 3.514, 5.519], [7.541, 6.581, 9.315], [0.8, 4.905, 5.058], [5.807, 0.818, 12.542], [7.419, 4.262, 14.018], [1.563, 5.391, 13.576], [0.868, 6.426, 5.626], [4.263, 0.942, 12.132], [1.425, 3.586, 5.806], [3.498, 0.993, 8.148], [4.831, 1.484, 5.452], [4.603, 10.494, 7.518], [8.123, 9.227, 9.739], [6.742, 6.724, 6.435], [9.913, 8.779, 6.367], [4.023, 2.496, 7.75], [3.244, 0.899, 9.742], [6.032, 0.052, 13.923], [9.868, 8.654, 13.762], [8.47, 3.603, 11.565], [6.857, 8.356, 6.678], [6.139, 5.506, 11.131], [1.258, 5.184, 10.369], [9.524, 3.645, 9.046], [7.029, 3.799, 9.393], [1.055, 6.288, 7.244], [1.532, 3.774, 11.134], [7.876, 3.074, 13.0], [1.317, 7.613, 8.134], [9.312, 8.382, 12.27], [0.813, 2.128, 5.404], [10.272, 7.432, 11.387], [2.126, 0.716, 7.296], [2.834, 4.721, 14.302], [5.922, 8.02, 10.77], [6.137, 9.443, 5.682], [8.43, 1.463, 10.05], [1.65, 7.533, 9.714], [6.418, 6.951, 11.912], [3.017, 3.101, 11.381], [1.612, 0.938, 12.042], [5.452, 5.758, 6.805], [8.119, 0.024, 10.706], [3.242, 7.932, 6.014], [4.287, 6.706, 6.198], [0.905, 4.135, 12.627], [4.372, 2.923, 6.207], [5.309, 5.519, 8.412], [2.94, 1.39, 11.299], [7.916, 7.548, 12.266], [7.696, 7.386, 18.506], [6.418, 5.755, 14.998], [2.593, 3.356, 20.937], [4.343, 4.77, 21.423], [4.178, 5.895, 17.388], [9.353, 3.059, 18.853], [4.343, 10.017, 21.436], [6.097, 5.882, 21.142], [6.206, 8.649, 18.838], [9.592, 3.352, 20.941], [0.843, 4.767, 21.423], [2.554, 8.396, 18.798], [9.668, 4.306, 17.294], [2.592, 0.63, 21.14], [9.602, 8.376, 18.785], [4.342, 8.643, 22.908], [0.942, 0.3, 17.041], [7.839, 3.395, 22.896], [4.269, 0.621, 17.801], [2.446, 1.683, 17.617], [9.594, 2.101, 22.525], [2.592, 8.604, 20.953], [4.339, 3.398, 22.894], [0.844, 10.016, 21.436], [2.589, 4.485, 17.298], [9.818, 6.793, 17.32], [7.973, 9.716, 19.336], [0.888, 5.63, 17.83], [5.851, 9.876, 17.287], [7.845, 4.768, 21.426], [0.842, 6.202, 22.954], [10.0, 9.21, 16.776], [4.343, 0.959, 22.953], [6.09, 3.358, 20.939], [6.09, 8.605, 20.953], [0.817, 7.103, 19.256], [0.516, 6.076, 14.661], [0.844, 0.958, 22.955], [0.846, 3.396, 22.894], [5.249, 2.312, 17.07], [2.593, 7.349, 22.532], [4.361, 4.597, 19.182], [7.848, 6.202, 22.956], [9.593, 0.625, 21.145], [6.095, 0.63, 21.142], [2.38, 6.966, 17.305], [0.888, 4.205, 19.302], [4.425, 2.003, 19.317], [0.834, 9.678, 19.143], [9.594, 5.88, 21.138], [9.591, 8.601, 20.951], [4.343, 6.203, 22.952], [6.062, 3.293, 18.682], [7.842, 10.015, 21.438], [6.093, 2.106, 22.523], [8.96, 2.042, 13.621], [2.791, 3.202, 18.866], [0.816, 0.929, 15.167], [10.267, 1.534, 18.028], [2.594, 2.106, 22.522], [2.736, 9.708, 17.227], [2.592, 5.882, 21.138], [4.527, 7.355, 18.691], [4.264, 9.787, 19.364], [9.81, 7.536, 15.415], [7.843, 0.956, 22.958], [9.594, 7.348, 22.532], [0.843, 8.643, 22.908], [6.095, 7.351, 22.534], [4.874, 6.792, 15.782], [7.838, 8.642, 22.91], [7.799, 4.53, 19.293], [5.724, 6.708, 13.324], [4.57, 4.073, 13.016], [0.099, 0.802, 13.276], [6.16, 1.618, 15.363], [5.254, 8.819, 14.97], [7.638, 2.091, 18.544], [6.197, 4.923, 17.024], [7.992, 6.798, 15.452], [9.516, 2.914, 15.588], [1.982, 2.786, 14.974], [8.065, 5.682, 17.66], [9.241, 10.003, 11.81], [8.044, 0.37, 17.076]]}, "structure_after_r2SCAN": {"cell_angstrom": [10.5, 10.5, 28.0], "elements": "O Si O O O O Si O O O Si O O O Si O O Si O Si O Si O O O Si O Si Si O Si Si O O O O Si O O O O O Si O O O O O Si Si Si Si O O O O O O O O Si O O Si Si Si O O Si O Si O O Hf O Hf Hf Hf Hf O Hf O Hf Hf O O Hf O Hf O Hf O Hf O O Hf O O O Hf O Hf O O O O O O O O O O Hf O O O O O O O O O O O Hf Hf Hf O Hf O O Hf O O O O Hf O Hf O Hf O O O O Ag Mg Ag Ag O O O Ag Ag Mg O Ag", "tags": "0101000010011010010001010111010000100011110111101101010110111110100100111122112212211212121122221111122122211221212221111222122111121211122221211111111111111", "positions_angstrom": [[2.121, 7.28, 5.042], [7.021, 8.033, 9.46], [10.264, 1.556, 7.777], [6.53, 2.164, 12.568], [2.691, 8.242, 7.531], [8.355, 8.876, 6.596], [4.831, 10.38, 5.926], [0.05, 10.174, 5.816], [6.698, 0.039, 11.079], [6.27, 8.581, 8.164], [0.687, 0.964, 6.553], [2.159, 6.442, 12.346], [1.101, 2.608, 9.957], [10.127, 7.461, 5.413], [1.296, 6.596, 10.961], [0.096, 8.623, 7.829], [5.405, 4.219, 6.192], [6.535, 5.241, 9.47], [1.073, 3.748, 7.382], [0.381, 2.865, 8.536], [3.674, 9.359, 5.347], [8.398, 3.018, 9.954], [3.021, 3.514, 5.519], [7.583, 6.5, 9.218], [0.8, 4.905, 5.058], [5.921, 0.632, 12.363], [7.57, 4.035, 13.946], [1.778, 5.275, 13.477], [0.868, 6.426, 5.626], [4.352, 0.808, 12.092], [1.425, 3.586, 5.806], [3.498, 0.993, 8.148], [4.831, 1.484, 5.452], [4.603, 10.494, 7.518], [8.24, 9.092, 9.625], [6.742, 6.724, 6.435], [9.913, 8.779, 6.367], [4.023, 2.496, 7.75], [3.28, 0.825, 9.727], [6.26, -0.265, 13.639], [10.017, 8.607, 13.684], [8.542, 3.474, 11.503], [6.857, 8.356, 6.678], [6.241, 5.406, 11.072], [1.42, 5.102, 10.303], [9.544, 3.659, 9.031], [7.054, 3.711, 9.32], [1.055, 6.288, 7.244], [1.63, 3.687, 11.077], [8.004, 2.86, 12.919], [1.317, 7.613, 8.134], [9.421, 8.279, 12.211], [0.813, 2.128, 5.404], [10.394, 7.284, 11.397], [2.126, 0.716, 7.296], [3.032, 4.542, 14.16], [6.026, 7.919, 10.754], [6.137, 9.443, 5.682], [8.533, 1.377, 9.944], [1.699, 7.502, 9.696], [6.546, 6.834, 11.868], [3.091, 2.976, 11.335], [1.692, 0.807, 12.019], [5.452, 5.758, 6.805], [8.213, -0.086, 10.559], [3.242, 7.932, 6.014], [4.287, 6.706, 6.198], [1.012, 4.076, 12.558], [4.372, 2.923, 6.207], [5.309, 5.519, 8.412], [3.015, 1.275, 11.288], [8.041, 7.433, 12.203], [8.064, 7.101, 18.371], [6.704, 5.582, 14.92], [2.979, 3.059, 20.782], [4.73, 4.473, 21.268], [4.533, 5.62, 17.308], [9.748, 2.817, 18.71], [4.729, 9.72, 21.282], [6.484, 5.585, 20.988], [6.586, 8.36, 18.693], [9.978, 3.055, 20.786], [1.229, 4.47, 21.268], [2.935, 8.13, 18.651], [10.04, 4.058, 17.127], [2.979, 0.333, 20.986], [9.969, 8.113, 18.654], [4.728, 8.346, 22.753], [1.323, 0.066, 16.93], [8.225, 3.098, 22.741], [4.661, 0.338, 17.641], [2.87, 1.421, 17.417], [9.98, 1.804, 22.37], [2.979, 8.307, 20.798], [4.726, 3.101, 22.739], [1.23, 9.718, 21.282], [2.958, 4.215, 17.156], [10.176, 6.568, 17.166], [8.35, 9.439, 19.178], [1.25, 5.392, 17.665], [6.239, 9.573, 17.132], [8.231, 4.471, 21.272], [1.229, 5.905, 22.799], [10.328, 9.017, 16.676], [4.73, 0.662, 22.798], [6.476, 3.06, 20.784], [6.477, 8.308, 20.798], [1.183, 6.832, 19.108], [0.787, 5.976, 14.581], [1.23, 0.661, 22.8], [1.232, 3.099, 22.739], [5.706, 2.002, 16.903], [2.98, 7.052, 22.377], [4.736, 4.297, 19.04], [8.235, 5.904, 22.802], [9.979, 0.328, 20.99], [6.482, 0.333, 20.988], [2.759, 6.706, 17.184], [1.263, 3.96, 19.142], [4.814, 1.733, 19.134], [1.221, 9.409, 18.996], [9.981, 5.583, 20.984], [9.978, 8.304, 20.797], [4.729, 5.906, 22.797], [6.461, 3.013, 18.522], [8.228, 9.718, 21.284], [6.48, 1.809, 22.369], [9.1, 1.826, 13.511], [3.155, 2.921, 18.702], [1.035, 0.709, 15.073], [10.749, 1.32, 17.979], [2.98, 1.809, 22.368], [3.108, 9.441, 17.072], [2.978, 5.585, 20.983], [4.895, 7.079, 18.599], [4.644, 9.519, 19.205], [10.074, 7.409, 15.317], [8.23, 0.659, 22.803], [9.981, 7.051, 22.377], [1.23, 8.346, 22.753], [6.481, 7.054, 22.379], [5.173, 6.579, 15.729], [8.225, 8.345, 22.755], [8.174, 4.263, 19.134], [5.908, 6.528, 13.288], [4.78, 3.911, 12.895], [0.191, 0.527, 13.231], [6.353, 1.158, 15.176], [5.399, 8.62, 14.868], [8.05, 1.823, 18.391], [6.544, 4.677, 16.89], [8.286, 6.617, 15.34], [9.764, 2.712, 15.432], [2.195, 2.576, 14.798], [8.436, 5.416, 17.499], [9.296, 9.882, 11.704], [8.413, 0.146, 16.884]]}, "run_times": ["melt and quench of 2 cells with the learned potential PET-MAD, 64 runs (157 atoms): 2,581 to 6,597 s each on 4 vCPUs (AMD EPYC, Intel Xeon).", "r²SCAN relaxation, 125 runs (157 atoms): 120 to 1,118 s each on 16 vCPUs (AMD EPYC, Intel Xeon).", "HSE06 single point, 4 runs (157 atoms): 373 to 488 s each on 16 vCPUs (AMD EPYC)."]}